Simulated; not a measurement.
{"formula": "Sm2Bi2Ti3O12", "space_group": "I4/mmm", "property": "orbital make-up of the electronic states", "method": {"name": "r²SCAN, with Löwdin's projections of the states", "program": "our DFT code", "known_error": "In our tests on 61 crystals, our DFT code and VASP agreed within 0.05 eV on a centre and 1 point on a share nine times in ten, but another choice of orbitals often changes a share by 10 to 60% of itself, and typically moves a centre by 0.1 eV, or by 0.3 for an early metal's d and 0.7 for a metal's p."}, "notes": ["Our DFT code projects the states on free atoms' orbitals, made orthogonal by Löwdin's method, and our own script averages over energy, so counts and shares are approximate.", "A shell's centre is the mean energy of the middle 80% of its filled states, over all its element's atoms, and its marks are the means around their 10% and 90% points. Its count includes its share of the bonds, so a formally empty shell has one too.", "What a shell has below the lowest energy that is counted, as in the 2s bands of N, O and F, is left out, so its count can be short.", "Energies are from the valence-band top, and states are counted down to −12 eV, or −17 for Bi 6s. A shell may have gaps between its marks, so its centre is a mean and needn't be a level. Weight in a distant band can pull a mark far out, and the centre too.", "The shares of the highest filled and the lowest empty state are means over any states that are degenerate with them. Those within 0.3 eV can differ, since a flatter band nearby can outweigh that state.", "The rest of the states lies in shells that aren't named, such as most elements' outer s, or in no orbital, as between the atoms. Most metals' empty p shells aren't projected on, so their neighbours' counts and shares take in part of that weight.", "The d shell of Sm is wide enough to take in part of the neighbours' states, so its weight in the filled states can be too high.", "These states are calculated without spin–orbit coupling, which would split Bi 6p.", "The remaining notes are on the crystal's structure and ground state.", "Sm is calculated as trivalent, with its 4f electrons held in the core, so their moment and levels are left out. Its PAW file is pslibrary's, regenerated with an added f projector that was set by agreement with VASP.", "Sm's empty 4f level may really lie below the conduction band, and narrow the gap.", "The gap in r²SCAN is usually too narrow, unless a real 4f level lies inside it.", "The ground state's values with spin–orbit coupling are our DFT code's without it, plus the changes that VASP finds in r²SCAN, since our DFT code can't add it with our PAW files that hold 4f electrons in the core."], "values": {"filled_shells": {"Sm 5d": {"electrons_per_atom": 1.1, "centre_eV": -2.98, "lower_mark_eV": -4.5, "upper_mark_eV": -1.0}, "Bi 6s": {"electrons_per_atom": 1.8, "centre_eV": -8.62, "lower_mark_eV": -10.3, "upper_mark_eV": -1.6}, "Bi 6p": {"electrons_per_atom": 1.3, "centre_eV": -3.75, "lower_mark_eV": -5.3, "upper_mark_eV": -1.8}, "Ti 3d": {"electrons_per_atom": 2.0, "centre_eV": -3.41, "lower_mark_eV": -4.6, "upper_mark_eV": -1.5}, "O 2p": {"electrons_per_atom": 4.9, "centre_eV": -2.49, "lower_mark_eV": -4.6, "upper_mark_eV": -0.7}}, "shares_within_0.3_eV_of_the_valence_band_top_percent": {"O 2p": 96, "Sm 5d": 2, "the rest": 1}, "shares_within_0.3_eV_of_the_conduction_band_bottom_percent": {"Ti 3d": 93, "Sm 5d": 4, "O 2p": 2}, "shares_of_the_highest_filled_state_percent": {"O 2p": 99, "the rest": 1}, "shares_of_the_lowest_empty_state_percent": {"Ti 3d": 92, "Sm 5d": 7}}, "structure": {"cell": {"a": 3.793, "c": 32.663}, "sites": [["Sm", "4e", 0, 0, 0.4343], ["Bi", "4e", 0, 0, 0.289], ["Ti", "2a", 0, 0, 0], ["Ti", "4e", 0, 0, 0.1271], ["O", "4c", 0, 0.5, 0], ["O", "4d", 0, 0.5, 0.25], ["O", "4e", 0, 0, 0.0587], ["O", "4e", 0, 0, 0.1815], ["O", "8g", 0, 0.5, 0.1136]], "relaxed_in": "r²SCAN", "starting_structure": "a calculated one from the Materials Project"}, "ground_state": {"method": "r²SCAN", "program": "our DFT code", "energy_above_hull_meV_per_atom": 35, "magnetic_order_without_4f_moments": "none"}, "run_times": {"this_property": ["Our DFT code, r²SCAN single point with density of states (19 atoms, 7×7×7 k-mesh, 15×15×15 k-mesh for the density of states): 55 s on 16 vCPUs (AMD EPYC)."]}}